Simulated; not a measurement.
{"formula": "Y3SBr7", "space_group": "P3m1", "property": "spin–orbit splittings at the band edges", "method": {"name": "r²SCAN with spin–orbit coupling", "program": "dft", "known_error": "In our tests on 11 semiconductors with no atom heavier than tellurium, r²SCAN's split-off energies were typically 5% under the measured ones (in Carrier and Wei, arXiv:cond-mat/0403409), while its gaps are usually too narrow, and its spin splittings have had only one test against measurement (Sakano et al., arXiv:1205.3005)."}, "notes": ["The bands, and so the gap, were made self-consistent with spin–orbit coupling, with no atom moved.", "Coordinates of k are in the reciprocal axes of the conventional cell.", "The remaining notes are on the crystal's structure and ground state.", "The gap of a halide in r²SCAN+rVV10 is typically 25 to 35% too narrow, by our tests."], "caution": "Some of these results are doubtful; see the notes after them.", "structure": {"cell": {"a": 8.108, "c": 6.252}, "sites": [["Y", "3d", 0.1597, 0.8403, 0], ["S", "1a", 0, 0, 0.2177], ["Br", "1b", "1/3", "2/3", 0.7376], ["Br", "3d", 0.4968, 0.5032, 0.2393], ["Br", "3d", 0.8355, 0.1645, 0.7381]], "relaxed_in": "r²SCAN+rVV10", "starting_structure": "a calculated one, made by putting other elements into a structure from the Materials Project or the Crystallography Open Database and relaxing it with the learned potential PET-OMat"}, "values": {"r²SCAN_gap_without_the_coupling_eV": 3.62, "r²SCAN_gap_with_the_coupling_eV": 3.54, "valence_top_at": "near k = (0.04, 0, 0)", "conduction_bottom_at": "Γ", "valence_spin_splitting_meV": 6, "valence_spin_splitting_coefficient_α_eV_Å": 0.08, "conduction_spin_splitting_meV": 0, "conduction_spin_splitting_coefficient_α_eV_Å": "under 0.05"}, "ground_state": {"method": "r²SCAN+rVV10", "program": "dft", "energy_above_hull_meV_per_atom": 28, "magnetic_order": "none"}, "notes_on_the_results": {"notes": ["Without the coupling, the valence edge at Γ has three levels within 261 meV. With it, the second pair of levels there lies 194 meV lower than the first, and the third 474 meV lower. The closest fit to one threefold level has a split-off energy of 327 meV. That doesn't count as a value, since without the coupling another level lies only 175 meV beyond them, and may be among those pairs.", "Without the coupling, the conduction edge isn't a threefold level that lies clear of the other bands, so it gets no split-off energy.", "Spins at the valence edge: the band's two branches lie 5.9 meV apart. The edge lies 0.037 Å⁻¹ from Γ, where time reversal makes them meet, and 1.7 meV higher than the band there. Near Γ they part by 2αk, with a linear coefficient α of 0.08 eV Å across [0 0 1] and next to nothing along it. The spins circle round the point at right angles to k, in Rashba's pattern. Their component along any one axis makes up at most 50% of their squared length, with each direction of k weighted by its splitting squared. Rashba's pattern makes up 100% of the spins' squared length, with the same weights.", "Spins at the conduction edge: the band's two branches lie within 1 meV of each other. Near Γ they have no splitting that is linear in k, or one with a coefficient under 0.05 eV Å."]}, "run_times": {"this_property": ["r²SCAN single point, 2 runs (11 atoms): 12 s (36 k-points) and 29 s (150 k-points) on 4 vCPUs (Intel Xeon).", "r²SCAN single point with band energies (11 atoms, 36 k-points, bands at 57 k-points): 6 s on 16 vCPUs (AMD EPYC).", "r²SCAN single point with band energies (11 atoms, 36 k-points, bands at 5 k-points): 17 s on 4 vCPUs (Intel Xeon).", "r²SCAN+SOC single point with band energies (11 atoms, 36 k-points, with a search for the band edges over many further k-points): 27 s on 16 vCPUs (Intel Xeon).", "Together these used 13 vCPU-minutes."]}}